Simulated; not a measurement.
{"formula": "Fe2Ni5Si", "space_group": "Pbam", "property": "plasma frequency and Fermi velocity", "method": {"name": "r²SCAN", "program": "The DFT code and BoltzTraP2 26.3.1", "known_error": "In our tests on 28 metals, its plasma frequencies missed the measured ones by 13% in the median and were mostly too high, most of all in the magnets Fe and FeSn, at 1.7 and 2.6 times the measured."}, "notes": ["BoltzTraP2 interpolated the bands from 3724 irreducible k-points. The sums over the Fermi surface are at 300 K, without spin–orbit coupling. The plasma frequency is Drude's, unscreened. All electrons are taken to have one mean free path λ, which isn't calculated. Correlations that make electrons heavier are left out.", "These are the figures of the magnetic order that is given, and can change much with that order.", "The remaining notes are on the crystal's structure and ground state.", "r²SCAN puts the magnetic metals Cr, Fe and Co too low in energy beside many of their compounds, so one that has been made can seem unstable, most of all where that element is among its competing phases.", "r²SCAN can give a metal moments that are too large, or that the real one lacks, and can choose the wrong order."], "caution": "The crystal's structure or ground state is in some doubt; see the notes after the results.", "values": {"plasma_frequency_eV": 4.55, "rms_fermi_velocity_1e5_m_per_s": 3.27, "resistivity_times_mean_free_path_1e-16_ohm_m2": 11.7, "lowest_plasma_frequency_eV": 4.25, "highest_plasma_frequency_eV": 5.05, "resistivity_times_mean_free_path_along_best_axis_1e-16_ohm_m2": 9.92, "resistivity_times_mean_free_path_along_worst_axis_1e-16_ohm_m2": 14.5, "spin_polarisation_of_current_percent": 78}, "structure": {"cell": {"a": 4.935, "b": 9.86, "c": 3.611}, "sites": [["Fe", "4g", 0.2141, 0.134, 0], ["Ni", "2b", 0, 0, 0.5], ["Ni", "4g", 0.2172, 0.3842, 0], ["Ni", "4h", 0.035, 0.7446, 0.5], ["Si", "2d", 0, 0.5, 0.5]], "relaxed_in": "r²SCAN", "starting_structure": "a calculated one from the Alexandria database"}, "ground_state": {"method": "r²SCAN", "program": "dft", "energy_above_hull_meV_per_atom": 78, "magnetic_order": "ferromagnetic", "kind_of_order_is_decided_in_this_method": false}, "notes_on_the_results": {"notes": ["The plasma frequency is 5.05 eV along c, 4.29 along a and 4.25 along b, with a root mean square of 4.55.", "The resistivity times λ is 9.92 × 10⁻¹⁶ Ω m² along c, 11.4 along a and 14.5 along b, with a harmonic mean of 11.7.", "The mean plasma frequency is 4.29 eV for the majority spin and 1.51 eV for the minority spin, which add in squares. In these sums the two spins have 0.15 and 0.66 states per eV and atom, with root-mean-square velocities of 7.08 and 1.21 × 10⁵ m/s. With one relaxation time, the current's spin polarisation is 78%, in favour of the majority spin.", "The remaining notes are on the crystal's structure and ground state.", "The magnetic order is undecided, since the lowest states are too close to rank with confidence."]}, "run_times": {"this_property": ["r²SCAN single point with band energies, 31 runs (16 atoms, 512 k-points, spin-polarised): from 27 s to 1.9 min (both of those: bands at 266 k-points) on 16 vCPUs, summing to 35 min.", "BoltzTraP2, band interpolation and Boltzmann transport, 4 runs (16 atoms): from 14 s (21 bands, 88 irreducible k-points) to 34 s (23 bands, 1,350 irreducible k-points) on 4 vCPUs (AMD EPYC), summing to 97 s.", "BoltzTraP2, band interpolation and Boltzmann transport (16 atoms, 23 bands, 3,724 irreducible k-points): 70 s on 32 vCPUs (AMD EPYC).", "Together these used 9.9 vCPU-hours."]}}